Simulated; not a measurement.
{"formula": "CaY2S4", "space_group": "Pnma", "property": "point defect", "of": {"defect": "F on S's site", "site": ["S", "4c", 0.0288, 0.25, 0.8824]}, "method": {"name": "r²SCAN supercell at one k-point, searched from several starting structures in PBEsol, corrected for its size, and set against HSE06's band edges", "program": "VASP 6.6.1, with our DFT code for the band edges and the permittivity, and pydefect 0.10.1 for the correction"}, "notes": ["The remaining notes are on the crystal's structure and ground state.", "The gap in r²SCAN is typically 20 to 30% too narrow, by our tests."], "caution": "Some of these results are doubtful; see the notes after them.", "values": {"host_band_gap_eV": 2.47, "stable_charges": [1, 0], "further_charges_may_be_stable": true, "transition_levels": [{"charges": "+1/0", "above_valence_band_eV": 2.43, "below_conduction_band_eV": 0.03, "kind": "shallow donor"}], "formation_energy_with_fermi_level_at_valence_band_top_eV": {"+1": -1.33, "0": 1.1}, "formation_energy_with_fermi_level_in_mid_gap_eV": -0.1, "growth_for_these_energies": {"favours_the_defect": "most", "chemical_potentials_from_elements_at_0_K_eV": {"F": -5.38, "S": -2.71}, "in_equilibrium_with": ["solid CaS from the Materials Project", "solid Y₅S₆ from Alexandria", "solid YSF from the Materials Project"]}}, "structure": {"cell": {"a": 12.997, "b": 3.898, "c": 13.133}, "sites": [["Ca", "4c", 0.1298, 0.25, 0.0819], ["Y", "4c", 0.3541, 0.25, 0.2967], ["Y", "4c", 0.3917, 0.25, 0.9168], ["S", "4c", 0.0288, 0.25, 0.8824], ["S", "4c", 0.2442, 0.25, 0.4744], ["S", "4c", 0.2821, 0.25, 0.737], ["S", "4c", 0.4672, 0.25, 0.1173]], "relaxed_in": "r²SCAN", "starting_structure": "a calculated one from the Materials Project"}, "ground_state": {"method": "r²SCAN", "program": "our DFT code", "energy_above_hull_meV_per_atom": 0, "magnetic_order": "none"}, "notes_on_the_results": {"notes": ["Charges from +1 to −1 were calculated, in a supercell of 84 atoms whose images lie 11.7 Å apart. There, at one mean-value k-point, away from Γ, VASP relaxed twelve defect structures with PBEsol, and then, with r²SCAN, the best at each charge that the defect held. A relaxation stops, often at its first step in the second functional, once it is predicted to gain under 4 meV more in the first or 8 meV in the second, and that gain is counted. One that runs out of steps may have up to 50 meV left. The size correction (after Kumagai and Oba) uses a static permittivity of 14.3 to 15.5 by axis. Of three sites it is on the one that is lowest at a charge of +1, by 0.11 and 0.13 eV in PBEsol. Its other charges were started only there, and on another site its levels may differ. Of the four sites that S has, only three were calculated.", "Aligned by the mean electrostatic potential, HSE06's valence-band top lies 0.37 eV below r²SCAN's, and its conduction-band bottom 0.15 eV above r²SCAN's, whose gap is 1.94 eV with the supercell's settings. Unless it is said below, a deep level stays put while those edges move, so its depth changes by that edge's shift.", "The level (+1/0) is shallow: no deeper state of its electron was found by a search that began in PBEsol, and a hydrogen-like model with a calculated band mass of 0.51 free-electron masses binds it by roughly 0.032 eV.", "At a charge of +1, it has 2 Y at 2.27 Å, where S had 2 Y at 2.72 Å and 3 Ca at 2.88 to 2.93 Å (of which 3 Ca are now 3.40 to 3.54 Å away), and lies 0.7 Å off the site.", "At a charge of −1 the extra electrons spread widely from each of the search's usual starting structures that settled in PBEsol, whose conduction band lies too low. So four distorted starting structures were relaxed again at a k-point where that band lies 0.66 eV higher. None gave a settled structure with those electrons localised in the gap. A DX centre isn't ruled out.", "F₂ is taken as no richer than at 1000 K and 1 bar, and all else is at 0 K. With the Fermi level less than 1.33 eV above the valence-band top its energy is below zero, so it would form until it had pushed the Fermi level back.", "Only the nearest neighbours are listed, so longer bonds may be left out. HSE06 often makes so wide a gap too narrow, by a few tenths of an eV or, in the widest, by over 2 eV, so levels may lie further from one edge or both than is given, and one just inside the true gap may be missed. The edges' error also passes into the formation energies of charged states, and of those with a shallow or localised carrier.", "The remaining notes are on the crystal's structure and ground state.", "Learned potentials relaxed some other structures of this formula and put them higher, and DFT didn't calculate them, so one may still be lower."], "on_the_method": {"known_error": "Twenty donors' levels were 0.15 eV from measured ones on average, but the seven deeper than 0.1 eV were 0.4 off and the worst 1.4; formation energies were 0.5 eV off for Schottky and Frenkel pairs, nearly all in halides, and a like calculation of neutral oxygen vacancies was 0.8 eV off."}}, "run_times": {"this_property": ["Our DFT code, r²SCAN single point (28 atoms, 20 k-points): 20 s on 4 vCPUs (AMD EPYC).", "Our DFT code, HSE06 single point (28 atoms, 24 k-points): 3.9 min on 32 vCPUs (AMD EPYC).", "Our DFT code, r²SCAN single point with band energies (28 atoms, 32 k-points, bands at 4 k-points): 10 s on 16 vCPUs (AMD EPYC).", "Our DFT code, r²SCAN DFPT Γ-point phonons, permittivity and Born charges with their ground state (28 atoms, 24 k-points, further k-points of its own for the field's response): 3.6 min on 16 vCPUs (AMD EPYC).", "pydefect, finite-size charge corrections, 11 runs: 2 to 4 s each on 4 vCPUs (AMD EPYC), summing to 30 s.", "Its runs, timed or not, include those on the perfect crystal, and any on an element, but not those behind its hull of competing phases."]}}